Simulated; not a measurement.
{"formula": "La2MgIrO6", "space_group": "R-3", "property": "a calculation that gave no result", "of": {"calculation": "magnetocrystalline anisotropy", "settings": {"functional": "r2SCAN", "self-consistent": false}}, "method": {"name": "magnetocrystalline anisotropy, for the crystal as relaxed in r²SCAN", "program": "dft"}, "notes": ["The remaining notes are on the crystal's structure and ground state.", "Without a U, r²SCAN can turn an insulating oxide or halide with moments into a metal.", "The magnetic orders were compared without spin–orbit coupling, which is strong on Ir, and can change which is lowest.", "r²SCAN can give a metal moments that are too large, or that the real one lacks, and can choose the wrong order."], "caution": "The crystal's structure or ground state is in some doubt; see the notes after the results.", "structure": {"cell": {"a": 5.669, "c": 13.288}, "sites": [["La", "6c", 0, 0, 0.2511], ["Mg", "3a", 0, 0, 0], ["Ir", "3b", 0, 0, 0.5], ["O", "18f", 0.0019, 0.4247, 0.2489]], "relaxed_in": "r²SCAN", "starting_structure": "a calculated one from the Alexandria database"}, "ground_state": {"method": "r²SCAN", "program": "dft", "energy_above_hull_meV_per_atom": 7, "magnetic_order": "ferromagnetic", "kind_of_order_is_decided_in_this_method": false}, "notes_on_the_results": {"notes": ["The anisotropy is not settled, since the spins' response to spin–orbit coupling could not be solved.", "The remaining notes are on the crystal's structure and ground state.", "The crystal lies 7 meV per atom above another structure of this formula, one from the Materials Project in space group P2_1/c.", "The magnetic order is undecided, since the lowest states are too close to rank with confidence.", "A distortion to a lower symmetry strains the crystal by up to 1.0% and shifts atoms by up to 0.05 Å, which is averaged out in the structure that is given."]}, "run_times": {"this_calculation": ["r²SCAN single point with force-theorem magnetic anisotropy, stopped by an error (10 atoms, 7×7×7 k-mesh, spin-polarised): 58 s on 16 vCPUs (AMD EPYC)."]}}